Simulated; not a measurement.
{"molecule": "Co(CO)(NO)(N2)", "what": "The cross section and rate for the ionisation of carbonyl(dinitrogen)(nitrosyl)cobalt by electrons, with its polarisability, in the gas", "formula": "CCoN3O2", "ligands": {"CO": "carbonyl", "NO": "nitrosyl", "N2": "dinitrogen"}, "about": "Each species is calculated as one molecule in vacuum, in its lowest form found. Molecules are chosen to fill series, and some have never been made.", "series": ["The ions of Co(CO)(NO)L (L neutral), in the gas"], "method": {"structure": "The lowest form found of the neutral, a singlet, from starts that the learned potential OrbMol-v2 proposed. It was relaxed in ωB97X-D3(BJ), in PySCF.", "cross_section": "The binary-encounter-Bethe (BEB) model of Kim and Rudd (Phys. Rev. A 50, 3954), a formula with no fitted constant, on the binding and kinetic energies of Hartree–Fock orbitals from PySCF 2.15.1. Those are in def2-TZVP. The level with the largest share (53%) of the orbital that ωB97X-D3(BJ)'s ion lacks is moved to ωB97M-V's vertical ionisation energy, as is any that lies above that, and the others keep Hartree–Fock's energies, which are often too deep. The rates depend strongly on those levels, so they're rougher than the peak. It's the total over all the ions that a collision gives, but leaves out excitation followed by autoionisation. Orbitals of like energies are listed together. Atoms beyond Ne have that basis uncontracted, and SBKJC core potentials, after Huo and Kim (Chem. Phys. Lett. 319, 576). Ionisation from those cores is left out.", "on_G₀W₀'s_levels": "The same sum, on ωB97X-D3(BJ)'s orbitals in that basis, with their binding energies from PySCF's G₀W₀ (density-fitted, by analytic continuation), and with no level moved. Each estimates a band of the photoelectron spectrum, without spin–orbit coupling, though beyond about 20 eV a real band often breaks up into satellites. Levels that DFT puts deeper than 40 eV only keep DFT's energies, and are marked so. A level's make-up is Löwdin's, in the free atoms' orbitals. Each spin has levels of its own, which only roughly stand for the ion's multiplets.", "dipole_and_polarisability": "ωB97M-V without its VV10 term, in PySCF, with all electrons in x2c-TZVPPall and diffuse functions. The polarisability is the electronic part alone, from the dipole in small static fields."}, "checks_against_measurements": ["On 1 measured peak cross section of a transition metal's compound, BEB on Hartree–Fock's levels is off by 0.30 Å² (2.0%), but that is too few to judge. BEB on G₀W₀'s levels is off by 9.7%.", "The rates, and the cross sections away from the peak, aren't checked.", "On 23 measured first photoelectron bands of transition metals' compounds (mostly closed shells), G₀W₀ is off by a mean of 0.25 eV (2.6%) and at most 0.7 eV, which passes the limit of 5% that was set beforehand. Their deeper levels aren't checked.", "On 16 measured polarisabilities (of hydrides, halides, three metallocenes and OsO4), ωB97M-V is off by a mean of 0.31 Å³ (3.6%), which passes the limit of 6% that was set beforehand, as do its trends. It had no case like this one, so this counts as unchecked."], "doubts": ["Some of these results are doubtful; see the notes after them."], "vertical_ionisation_energy_eV": {"ωB97M-V": 7.46, "PBE0-D3(BJ)": 7.62, "r²SCAN-D4": 7.88, "B2GP-PLYP-D3(BJ)": 8.23, "CCSD(T)": 7.5}, "Hartree–Fock_orbitals_[binding_eV,kinetic_eV,electrons]": [[7.3, 51.1, 1, "moved to the ionisation energy"], [10.4, 63.7, 2], [13.4, 70.5, 1], [13.6, 168.8, 1], [13.7, 53.4, 1], [14.5, 89.9, 1], [15.0, 57.2, 1], [15.0, 178.5, 1, "moved to the ionisation energy"], [15.2, 83.5, 1], [15.9, 75.7, 1], [16.3, 58.1, 1], [17.4, 71.7, 1], [17.9, 56.4, 1], [18.2, 168.5, 1], [18.8, 138.2, 1], [18.9, 84.8, 1], [19.2, 50.0, 2], [19.3, 56.6, 2], [19.4, 114.5, 2], [19.5, 76.6, 1], [19.9, 135.2, 1], [20.0, 164.0, 1], [20.3, 57.7, 1], [20.7, 100.2, 1], [21.4, 65.2, 1], [21.4, 141.3, 1], [23.3, 91.2, 1], [24.6, 61.2, 1], [25.2, 72.3, 1], [27.1, 73.9, 1], [39.5, 75.9, 3], [42.2, 72.2, 3], [78.0, 113.6, 3], [87.6, 116.3, 3], [122.0, 60.1, 1], [130.1, 60.9, 1], [307.6, 436.0, 2], [427.8, 602.0, 6], [560.5, 794.4, 4]], "BEB_cross_section_Å²": {"8 eV": 0.0676, "10 eV": 0.333, "12 eV": 0.699, "15 eV": 1.3, "20 eV": 2.67, "30 eV": 5.73, "50 eV": 8.98, "70 eV": 10.2, "100 eV": 10.7, "200 eV": 9.63, "500 eV": 6.32, "1000 eV": 4.03}, "its_peak": {"eV": 104, "Å²": 10.7}, "BEB_rate_coefficient_for_Maxwellian_electrons_m³_per_s": {"kT = 2 eV": {"with_the_methods'_highest_and_lowest_ionisation_energies": [2.6e-16]}, "kT = 3 eV": {"with_the_methods'_highest_and_lowest_ionisation_energies": [1.7e-15]}, "kT = 5 eV": {"with_the_methods'_highest_and_lowest_ionisation_energies": [1e-14]}, "kT = 10 eV": {"with_the_methods'_highest_and_lowest_ionisation_energies": [5.6e-14]}}, "on_G₀W₀'s_levels": {"G₀W₀_levels_[binding_eV,kinetic_eV,electrons,make-up]": [[7.8, 94.5, 1, "35% N 2p, 31% O 2p"], [8.0, 92.1, 1, "36% N 2p, 32% O 2p"], [8.2, 151.4, 1, "68% Co 3d"], [8.4, 167.4, 2, "79% Co 3d"], [9.0, 171.2, 2, "71% Co 3d"], [9.3, 194.6, 1, "89% Co 3d"], [9.5, 192.9, 1, "88% Co 3d"], [10.1, 193.6, 1, "85% Co 3d"], [14.3, 62.4, 1, "48% O 2p, 42% N 2p"], [14.4, 55.3, 1, "50% O 2p, 42% N 2p"], [15.4, 78.0, 1, "31% O 2p"], [15.5, 58.8, 1, "28% C 2s, 25% C 2p"], [16.0, 73.9, 1, "30% O 2p, 23% N 2p"], [16.1, 56.0, 6, "62% O 2p"], [16.7, 60.6, 2, "51% N 2p, 26% N 2s"], [16.9, 64.6, 1, "35% N 2p, 32% O 2p"], [17.4, 48.3, 4, "93% N 2p"], [19.2, 70.6, 2, "50% O 2p, 21% C 2s"], [20.4, 69.1, 2, "42% N 2s, 30% N 2p"], [20.5, 62.9, 1, "48% N 2s, 43% N 2p"], [22.0, 74.5, 1, "40% N 2s, 21% O 2s"], [34.2, 75.1, 1, "48% O 2s, 26% N 2s"], [35.2, 78.4, 3, "55% O 2s"], [35.6, 71.0, 2, "68% N 2s, 28% N 2p"], [67.3, 113.5, 3, "99% Co 3p", "DFT's"], [69.8, 114.6, 3, "99% Co 3p", "DFT's"], [105.3, 59.9, 1, "98% Co 3s", "DFT's"], [107.7, 60.2, 1, "98% Co 3s", "DFT's"], [283.1, 435.4, 2, "99% C 1s", "DFT's"], [395.6, 601.3, 6, "100% N 1s", "DFT's"], [525.0, 793.7, 4, "100% O 1s", "DFT's"]], "BEB_cross_section_Å²": {"8 eV": 0.0083, "10 eV": 0.433, "12 eV": 1.02, "15 eV": 1.83, "20 eV": 3.85, "30 eV": 7.71, "50 eV": 11.6, "70 eV": 13.0, "100 eV": 13.5, "200 eV": 12.0, "500 eV": 7.89, "1000 eV": 5.03}, "its_peak": {"eV": 100, "Å²": 13.5}, "BEB_rate_coefficient_for_Maxwellian_electrons_m³_per_s": {"kT = 2 eV": 5.1e-16, "kT = 3 eV": 3e-15, "kT = 5 eV": 1.6e-14, "kT = 10 eV": 8.1e-14}, "agreement": "Its first level, at 7.83 eV, is 5% above ωB97M-V's vertical ionisation energy. Its peak is 26% above that on Hartree–Fock's levels, and its rate at kT = 3 eV is 36% above theirs."}, "in_ωB97M-V": {"dipole_moment_D": 3.29, "mean_polarisability_Å³": 11.8}, "atoms_in_ωB97X-D3(BJ)_Å": "Co 0.000 0.000 0.000; C 1.016 -1.152 -0.980; O 1.729 -1.769 -1.614; N 0.260 1.689 -0.030; O 0.532 2.831 -0.085; N -0.672 -0.935 1.578; N -1.039 -1.400 2.498", "notes_on_the_results": {"doubts": ["Hartree–Fock's electronic state is only partly like DFT's, so the sum on its levels is rougher than usual.", "In ωB97M-V, Co(CO)(NO)(N2) is a mixture of spins (⟨S²⟩ is 1.26, against 0.00 for a pure singlet), and no energy is corrected for that.", "In ωB97M-V, Co(CO)(NO)(N2)⁺ at the neutral's structure is a mixture of spins (⟨S²⟩ is 1.42, against 0.75 for a pure doublet), and no energy is corrected for that.", "In B2GP-PLYP-D3(BJ), Co(CO)(NO)(N2)⁺ at the neutral's structure slid away from the electronic state that it started in."]}, "run_times": ["ωB97X-D3(BJ) relaxations of a neutral species, with its vibrations, and its single points in four functionals and with spin–orbit coupling, and its ions at that structure, its Hartree–Fock orbitals and its dipole in small fields, in PySCF (7 atoms): 1,135 s on 8 vCPUs (AMD EPYC).", "ωB97X-D3(BJ) single points of a neutral and its cation, with the neutral's Hartree–Fock orbitals and G0W0 levels, in PySCF (7 atoms): 359 s on 4 vCPUs (AMD EPYC)."]}